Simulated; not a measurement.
{"formula": "Pb5Cu2Cl12", "space_group": "C2/m", "property": "electric field gradients and quadrupole couplings", "method": {"name": "r²SCAN+rVV10", "program": "dft", "known_error": "In our tests on 74 crystals, 83 quadrupole couplings of various elements lay typically 10% from the measured ones, and within 25% four times in five, though small ones can be far off."}, "notes": ["The gradients are for atoms at rest. Vzz is the tensor's principal value of largest size. A coupling is the size of eQVzz/h, for the isotope's tabulated quadrupole moment Q (Stone, IAEA, INDC(NDS)-0833, 2021). A site's number counts its element's sites in the structure's order.", "Spin–orbit coupling is left out, which can move the gradients at and beside Pb. In our tests it moved some heavy elements' by next to nothing, and Bi's in Bi₂Se₃ by over half.", "We haven't compared a gradient at Pb1, Pb2 and Pb3 with measurement, so the known error doesn't cover it.", "The remaining notes are on the crystal's structure and ground state.", "r²SCAN binds monovalent Cu in halides too weakly against divalent Cu and the metal, by 0.3 to 0.5 eV for each Cu atom in our tests against measurement. So it makes the real CuCl, CuBr and CuI unstable, and halides with less Cu too stable.", "r²SCAN+rVV10 puts Cu's and Ag's filled d levels too high, so such a compound's gap is typically 1 to 2 eV too narrow, and can close.", "With spin–orbit coupling a gap in r²SCAN+rVV10 is usually too narrow, so it needn't be nearer the real one than the gap without."], "caution": "Some of these results are doubtful; see the notes after them.", "structure": {"cell": {"a": 15.402, "b": 7.526, "c": 9.338, "beta": 107.87}, "sites": [["Pb", "2a", 0, 0, 0], ["Pb", "4i", 0.3121, 0, 0.6563], ["Pb", "4i", 0.3186, 0, 0.1603], ["Cu", "4h", 0, 0.179, 0.5], ["Cl", "4i", 0.0064, 0, 0.7078], ["Cl", "4i", 0.4963, 0, 0.7545], ["Cl", "8j", 0.1514, 0.2685, 0.5724], ["Cl", "8j", 0.1564, 0.2517, 0.0799]], "relaxed_in": "r²SCAN+rVV10", "starting_structure": "a calculated one from the Alexandria database"}, "values": {"sites": {"Pb1": {"Vzz_1e21_V_per_m2": -27.4, "asymmetry": 0.32}, "Pb2": {"Vzz_1e21_V_per_m2": -13.1, "asymmetry": 0.42}, "Pb3": {"Vzz_1e21_V_per_m2": -13.9, "asymmetry": 0.4}, "Cu": {"Vzz_1e21_V_per_m2": 3.48, "asymmetry": 0.48, "Vzz_axis": "along b", "isotope": "63Cu", "quadrupole_coupling_size_MHz": 18.5, "highest_NQR_line_MHz": 9.6}, "Cl1": {"Vzz_1e21_V_per_m2": 11.0, "asymmetry": 0.55, "isotope": "35Cl", "quadrupole_coupling_size_MHz": 21.7, "highest_NQR_line_MHz": 11.4}, "Cl2": {"Vzz_1e21_V_per_m2": 13.4, "asymmetry": 0.05, "isotope": "35Cl", "quadrupole_coupling_size_MHz": 26.5, "highest_NQR_line_MHz": 13.3}, "Cl3": {"Vzz_1e21_V_per_m2": -3.26, "asymmetry": 0.96, "isotope": "35Cl", "quadrupole_coupling_size_MHz": 6.45, "highest_NQR_line_MHz": 3.69}, "Cl4": {"Vzz_1e21_V_per_m2": 2.67, "asymmetry": 0.81, "isotope": "35Cl", "quadrupole_coupling_size_MHz": 5.27, "highest_NQR_line_MHz": 2.91}}}, "ground_state": {"method": "r²SCAN+rVV10", "program": "dft", "energy_above_hull_meV_per_atom": 74, "magnetic_order": "none"}, "notes_on_the_results": {"notes": ["By Löwdin's projections, Cu's d orbitals hold 9.86 electrons, and dxy + dx²−y² − (dxz + dyz)/2 − dz² is −0.01, with z along the axis of Vzz. These counts move charge from anions to cations, so they compare only between sites with like neighbours, and to about 0.03 electron. A positive imbalance makes Vzz more positive, but uneven p orbitals, which aren't counted, often outweigh it.", "Where the asymmetry is near 1, Vzz's sign and axis say little."]}, "run_times": {"this_property": ["r²SCAN+rVV10 single point with electric field gradients (19 atoms, 96 k-points): 9 s on 16 vCPUs (AMD EPYC).", "r²SCAN+rVV10 single point (19 atoms, 96 k-points): 34 s on 16 vCPUs (Intel Xeon).", "Together these used 11 vCPU-minutes."]}}